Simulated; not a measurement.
{"series": "A molecule breaks one of a surface atom's bonds (the etchant: HCl; the proton's relay: none; the surface: Ge(100)-(2×1), with one H on each dimer atom; the site: 1; the atom's end groups at first: F; the kind of bond: one to the solid; the earlier steps' gas: HF)", "what_changes": "the number of earlier steps on that atom, and where an atom has unlike bonds the one that breaks", "about": "These values are gathered from the members' own records, and the series may have further members that aren't given here. A pair of members is compared in the methods that have both. The methods disagree on it if two put it in opposite orders, each by more than any stated margin, and it's otherwise too close to tell if one is within that margin. Signs are counted likewise. A percentage is null where the mean size is within the margin. Agreement between methods doesn't show that they're right.", "quantities": [{"quantity": "the barrier from the lowest earlier minimum on the surface to the saddle, in eV", "methods_and_checks": ["Plane-wave PAW DFT on slabs in VASP 6.6.1, with no zero-point terms. A learned potential proposed the structures, r²SCAN+rVV10 converged them, and any other method is a single point on those. Where 17 saddles from the same search were set against experiments, mostly for small molecules on silicon and metals, r²SCAN+rVV10's energy from the gas was off by 0.38 eV on average (70% of their mean size), and too low in 16. Against seven measured activation energies of eliminations from silanes, halodisilanes and germanes in the gas, r²SCAN+rVV10 with zero-point terms was off by 0.18 eV on average (8%), and missed our mark on the changes between like reactions (0.28 eV off, or about 100% of their mean size). On those molecules ωB97M-V (7%) and CCSD(T) (5%) met our marks. The highest step of one atom's removal didn't predict the measured activation energies of eight whole etches of Si and SiO₂, and missed our mark. Three of those, all by halogens or their atoms, had a stage for which no path to a stable product was found, and the other five were off by 0.8 eV on average (about 80%). These checks, and any counts of repeated searches, are from calculations in our DFT code, another code. The quickest 26 of 28 steps that were searched afresh in both codes had the same sort of outcome, though in one a search found only a part of the path. Their r²SCAN+rVV10 barriers and other energies differed by a mean 0.018 eV (under 2%), and by at most 0.05 eV but for two reaction energies (0.13 and 0.28 eV), whose searches probably found different products. The other 2 weren't compared. RPBE has no dispersion term, so can put a state that dispersion binds, as it does a large adsorbed molecule, far too high. The methods' agreement is therefore also counted without it. A value “on a cluster” is a hybrid's on the slab, corrected to the named method on a cluster that is cut from it, and so isn't independent of that hybrid's."], "members": [{"member": "0, (*Ge)₂(*GeH)GeF, bond to *Ge (a back bond)", "r²SCAN+rVV10": 1.51, "HSE06-D3(BJ)": 1.63, "rev-vdW-DF2": 1.42, "RPBE": 1.69, "ωB97M-V on a cluster": 1.76}, {"member": "0, (*Ge)₂(*GeH)GeF, bond to *GeH (a dimer bond)", "r²SCAN+rVV10": 1.47, "HSE06-D3(BJ)": 1.59, "rev-vdW-DF2": 1.3, "RPBE": 1.33, "ωB97M-V on a cluster": 1.76}, {"member": "1, (*Ge)₂GeF₂, bond to *Ge (a back bond)", "r²SCAN+rVV10": 1.78, "HSE06-D3(BJ)": 1.95, "rev-vdW-DF2": 1.68, "RPBE": 1.91, "ωB97M-V on a cluster": 2.2}, {"member": "2, (*Ge)GeF₃, bond to *Ge (a back bond)", "note": "Other bonds changed too, so its value isn't this step's. Earlier steps left its group in a pit, and the value includes the relief of any strain there."}], "agreement": {"margin": 0.03, "all methods but RPBE and ωB97M-V on a cluster": {"on_each_member's_sign": {"agree": 3, "disagree": 0}, "on_each_pair's_order": {"agree": 3, "disagree": 0}}, "all methods": {"on_each_member's_sign": {"agree": 3, "disagree": 0}, "on_each_pair's_order": {"agree": 2, "disagree": 0, "too_close_to_tell": 1}}, "HSE06-D3(BJ) against r²SCAN+rVV10": {"on_each_member's_sign": {"agree": 3, "disagree": 0}, "on_each_pair's_order": {"agree": 3, "disagree": 0}, "mean_difference": 0.137, "mean_absolute_difference_as_percent_of_the_mean_size": 8.6, "mean_absolute_difference_in_changes_between_members_as_percent_of_their_mean_size": 16.1}, "rev-vdW-DF2 against r²SCAN+rVV10": {"on_each_member's_sign": {"agree": 3, "disagree": 0}, "on_each_pair's_order": {"agree": 3, "disagree": 0}, "mean_difference": -0.12, "mean_absolute_difference_as_percent_of_the_mean_size": 7.6, "mean_absolute_difference_in_changes_between_members_as_percent_of_their_mean_size": 25.8}, "RPBE against r²SCAN+rVV10": {"on_each_member's_sign": {"agree": 3, "disagree": 0}, "on_each_pair's_order": {"agree": 3, "disagree": 0}, "mean_difference": 0.0567, "mean_absolute_difference_as_percent_of_the_mean_size": 9.5, "mean_absolute_difference_in_changes_between_members_as_percent_of_their_mean_size": 103.2}, "ωB97M-V on a cluster against r²SCAN+rVV10": {"on_each_member's_sign": {"agree": 3, "disagree": 0}, "on_each_pair's_order": {"agree": 2, "disagree": 0, "too_close_to_tell": 1}, "mean_difference": 0.32, "mean_absolute_difference_as_percent_of_the_mean_size": 20.2, "mean_absolute_difference_in_changes_between_members_as_percent_of_their_mean_size": 54.8}}}, {"quantity": "the largest rise on the whole way from the reactants to the products, any desorption included, in eV", "methods_and_checks": ["Plane-wave PAW DFT on slabs in VASP 6.6.1, with no zero-point terms. A learned potential proposed the structures, r²SCAN+rVV10 converged them, and any other method is a single point on those. Where 17 saddles from the same search were set against experiments, mostly for small molecules on silicon and metals, r²SCAN+rVV10's energy from the gas was off by 0.38 eV on average (70% of their mean size), and too low in 16. Against seven measured activation energies of eliminations from silanes, halodisilanes and germanes in the gas, r²SCAN+rVV10 with zero-point terms was off by 0.18 eV on average (8%), and missed our mark on the changes between like reactions (0.28 eV off, or about 100% of their mean size). On those molecules ωB97M-V (7%) and CCSD(T) (5%) met our marks. The highest step of one atom's removal didn't predict the measured activation energies of eight whole etches of Si and SiO₂, and missed our mark. Three of those, all by halogens or their atoms, had a stage for which no path to a stable product was found, and the other five were off by 0.8 eV on average (about 80%). These checks, and any counts of repeated searches, are from calculations in our DFT code, another code. The quickest 26 of 28 steps that were searched afresh in both codes had the same sort of outcome, though in one a search found only a part of the path. Their r²SCAN+rVV10 barriers and other energies differed by a mean 0.018 eV (under 2%), and by at most 0.05 eV but for two reaction energies (0.13 and 0.28 eV), whose searches probably found different products. The other 2 weren't compared. RPBE has no dispersion term, so can put a state that dispersion binds, as it does a large adsorbed molecule, far too high. The methods' agreement is therefore also counted without it. A value “on a cluster” is a hybrid's on the slab, corrected to the named method on a cluster that is cut from it, and so isn't independent of that hybrid's."], "members": [{"member": "0, (*Ge)₂(*GeH)GeF, bond to *Ge (a back bond)", "r²SCAN+rVV10": 1.51, "HSE06-D3(BJ)": 1.63, "rev-vdW-DF2": 1.42, "RPBE": 1.73, "ωB97M-V on a cluster": 1.76}, {"member": "0, (*Ge)₂(*GeH)GeF, bond to *GeH (a dimer bond)", "r²SCAN+rVV10": 1.47, "HSE06-D3(BJ)": 1.59, "rev-vdW-DF2": 1.3, "RPBE": 1.33, "ωB97M-V on a cluster": 1.76}, {"member": "1, (*Ge)₂GeF₂, bond to *Ge (a back bond)", "r²SCAN+rVV10": 1.78, "HSE06-D3(BJ)": 1.95, "rev-vdW-DF2": 1.68, "RPBE": 1.91, "ωB97M-V on a cluster": 2.2}, {"member": "2, (*Ge)GeF₃, bond to *Ge (a back bond)", "note": "Other bonds changed too, so its value isn't this step's. Earlier steps left its group in a pit, and the value includes the relief of any strain there."}], "agreement": {"margin": 0.03, "all methods but RPBE and ωB97M-V on a cluster": {"on_each_member's_sign": {"agree": 3, "disagree": 0}, "on_each_pair's_order": {"agree": 3, "disagree": 0}}, "all methods": {"on_each_member's_sign": {"agree": 3, "disagree": 0}, "on_each_pair's_order": {"agree": 2, "disagree": 0, "too_close_to_tell": 1}}, "HSE06-D3(BJ) against r²SCAN+rVV10": {"on_each_member's_sign": {"agree": 3, "disagree": 0}, "on_each_pair's_order": {"agree": 3, "disagree": 0}, "mean_difference": 0.137, "mean_absolute_difference_as_percent_of_the_mean_size": 8.6, "mean_absolute_difference_in_changes_between_members_as_percent_of_their_mean_size": 16.1}, "rev-vdW-DF2 against r²SCAN+rVV10": {"on_each_member's_sign": {"agree": 3, "disagree": 0}, "on_each_pair's_order": {"agree": 3, "disagree": 0}, "mean_difference": -0.12, "mean_absolute_difference_as_percent_of_the_mean_size": 7.6, "mean_absolute_difference_in_changes_between_members_as_percent_of_their_mean_size": 25.8}, "RPBE against r²SCAN+rVV10": {"on_each_member's_sign": {"agree": 3, "disagree": 0}, "on_each_pair's_order": {"agree": 3, "disagree": 0}, "mean_difference": 0.07, "mean_absolute_difference_as_percent_of_the_mean_size": 10.3, "mean_absolute_difference_in_changes_between_members_as_percent_of_their_mean_size": 116.1}, "ωB97M-V on a cluster against r²SCAN+rVV10": {"on_each_member's_sign": {"agree": 3, "disagree": 0}, "on_each_pair's_order": {"agree": 2, "disagree": 0, "too_close_to_tell": 1}, "mean_difference": 0.32, "mean_absolute_difference_as_percent_of_the_mean_size": 20.2, "mean_absolute_difference_in_changes_between_members_as_percent_of_their_mean_size": 54.8}}}, {"quantity": "the saddle's energy from the gas, in eV", "methods_and_checks": ["Plane-wave PAW DFT on slabs in VASP 6.6.1, with no zero-point terms. A learned potential proposed the structures, r²SCAN+rVV10 converged them, and any other method is a single point on those. Where 17 saddles from the same search were set against experiments, mostly for small molecules on silicon and metals, r²SCAN+rVV10's energy from the gas was off by 0.38 eV on average (70% of their mean size), and too low in 16. Against seven measured activation energies of eliminations from silanes, halodisilanes and germanes in the gas, r²SCAN+rVV10 with zero-point terms was off by 0.18 eV on average (8%), and missed our mark on the changes between like reactions (0.28 eV off, or about 100% of their mean size). On those molecules ωB97M-V (7%) and CCSD(T) (5%) met our marks. The highest step of one atom's removal didn't predict the measured activation energies of eight whole etches of Si and SiO₂, and missed our mark. Three of those, all by halogens or their atoms, had a stage for which no path to a stable product was found, and the other five were off by 0.8 eV on average (about 80%). These checks, and any counts of repeated searches, are from calculations in our DFT code, another code. The quickest 26 of 28 steps that were searched afresh in both codes had the same sort of outcome, though in one a search found only a part of the path. Their r²SCAN+rVV10 barriers and other energies differed by a mean 0.018 eV (under 2%), and by at most 0.05 eV but for two reaction energies (0.13 and 0.28 eV), whose searches probably found different products. The other 2 weren't compared. RPBE has no dispersion term, so can put a state that dispersion binds, as it does a large adsorbed molecule, far too high. The methods' agreement is therefore also counted without it. A value “on a cluster” is a hybrid's on the slab, corrected to the named method on a cluster that is cut from it, and so isn't independent of that hybrid's."], "members": [{"member": "0, (*Ge)₂(*GeH)GeF, bond to *Ge (a back bond)", "r²SCAN+rVV10": 1.09, "HSE06-D3(BJ)": 1.2, "rev-vdW-DF2": 1.03, "RPBE": 1.73, "ωB97M-V on a cluster": 1.35}, {"member": "0, (*Ge)₂(*GeH)GeF, bond to *GeH (a dimer bond)", "r²SCAN+rVV10": 1.05, "HSE06-D3(BJ)": 1.16, "rev-vdW-DF2": 0.91, "RPBE": 1.36, "ωB97M-V on a cluster": 1.35}, {"member": "1, (*Ge)₂GeF₂, bond to *Ge (a back bond)", "r²SCAN+rVV10": 1.47, "HSE06-D3(BJ)": 1.64, "rev-vdW-DF2": 1.38, "RPBE": 1.89, "ωB97M-V on a cluster": 1.92}, {"member": "2, (*Ge)GeF₃, bond to *Ge (a back bond)", "note": "Other bonds changed too, so its value isn't this step's. Earlier steps left its group in a pit, and the value includes the relief of any strain there."}], "agreement": {"margin": 0.03, "all methods but RPBE and ωB97M-V on a cluster": {"on_each_member's_sign": {"agree": 3, "disagree": 0}, "on_each_pair's_order": {"agree": 3, "disagree": 0}}, "all methods": {"on_each_member's_sign": {"agree": 3, "disagree": 0}, "on_each_pair's_order": {"agree": 2, "disagree": 0, "too_close_to_tell": 1}}, "HSE06-D3(BJ) against r²SCAN+rVV10": {"on_each_member's_sign": {"agree": 3, "disagree": 0}, "on_each_pair's_order": {"agree": 3, "disagree": 0}, "mean_difference": 0.13, "mean_absolute_difference_as_percent_of_the_mean_size": 10.8, "mean_absolute_difference_in_changes_between_members_as_percent_of_their_mean_size": 14.3}, "rev-vdW-DF2 against r²SCAN+rVV10": {"on_each_member's_sign": {"agree": 3, "disagree": 0}, "on_each_pair's_order": {"agree": 3, "disagree": 0}, "mean_difference": -0.0967, "mean_absolute_difference_as_percent_of_the_mean_size": 8.0, "mean_absolute_difference_in_changes_between_members_as_percent_of_their_mean_size": 19.0}, "RPBE against r²SCAN+rVV10": {"on_each_member's_sign": {"agree": 3, "disagree": 0}, "on_each_pair's_order": {"agree": 3, "disagree": 0}, "mean_difference": 0.457, "mean_absolute_difference_as_percent_of_the_mean_size": 38.0, "mean_absolute_difference_in_changes_between_members_as_percent_of_their_mean_size": 78.6}, "ωB97M-V on a cluster against r²SCAN+rVV10": {"on_each_member's_sign": {"agree": 3, "disagree": 0}, "on_each_pair's_order": {"agree": 2, "disagree": 0, "too_close_to_tell": 1}, "mean_difference": 0.337, "mean_absolute_difference_as_percent_of_the_mean_size": 28.0, "mean_absolute_difference_in_changes_between_members_as_percent_of_their_mean_size": 45.2}}}, {"quantity": "the adsorption energy, in eV", "methods_and_checks": ["Plane-wave PAW DFT on slabs in VASP 6.6.1, with no zero-point terms. A learned potential proposed the structures, r²SCAN+rVV10 converged them, and any other method is a single point on those. Where 17 saddles from the same search were set against experiments, mostly for small molecules on silicon and metals, r²SCAN+rVV10's energy from the gas was off by 0.38 eV on average (70% of their mean size), and too low in 16. Against seven measured activation energies of eliminations from silanes, halodisilanes and germanes in the gas, r²SCAN+rVV10 with zero-point terms was off by 0.18 eV on average (8%), and missed our mark on the changes between like reactions (0.28 eV off, or about 100% of their mean size). On those molecules ωB97M-V (7%) and CCSD(T) (5%) met our marks. The highest step of one atom's removal didn't predict the measured activation energies of eight whole etches of Si and SiO₂, and missed our mark. Three of those, all by halogens or their atoms, had a stage for which no path to a stable product was found, and the other five were off by 0.8 eV on average (about 80%). These checks, and any counts of repeated searches, are from calculations in our DFT code, another code. The quickest 26 of 28 steps that were searched afresh in both codes had the same sort of outcome, though in one a search found only a part of the path. Their r²SCAN+rVV10 barriers and other energies differed by a mean 0.018 eV (under 2%), and by at most 0.05 eV but for two reaction energies (0.13 and 0.28 eV), whose searches probably found different products. The other 2 weren't compared. RPBE has no dispersion term, so can put a state that dispersion binds, as it does a large adsorbed molecule, far too high. The methods' agreement is therefore also counted without it. A value “on a cluster” is a hybrid's on the slab, corrected to the named method on a cluster that is cut from it, and so isn't independent of that hybrid's."], "members": [{"member": "0, (*Ge)₂(*GeH)GeF, bond to *Ge (a back bond)", "r²SCAN+rVV10": -0.42, "HSE06-D3(BJ)": -0.43, "rev-vdW-DF2": -0.4, "RPBE": 0.03, "ωB97M-V on a cluster": -0.41}, {"member": "0, (*Ge)₂(*GeH)GeF, bond to *GeH (a dimer bond)", "r²SCAN+rVV10": -0.42, "HSE06-D3(BJ)": -0.44, "rev-vdW-DF2": -0.4, "RPBE": 0.03, "ωB97M-V on a cluster": -0.41}, {"member": "1, (*Ge)₂GeF₂, bond to *Ge (a back bond)", "r²SCAN+rVV10": -0.31, "HSE06-D3(BJ)": -0.31, "rev-vdW-DF2": -0.3, "RPBE": -0.03, "ωB97M-V on a cluster": -0.28}, {"member": "2, (*Ge)GeF₃, bond to *Ge (a back bond)", "note": "Its own record lists a doubt. Earlier steps left its group in a pit, and the value includes the relief of any strain there.", "r²SCAN+rVV10": -0.29, "HSE06-D3(BJ)": -0.3, "rev-vdW-DF2": -0.27, "RPBE": 0.01, "ωB97M-V on a cluster": -0.27}], "agreement": {"margin": 0.03, "all methods but RPBE and ωB97M-V on a cluster": {"on_each_member's_sign": {"agree": 4, "disagree": 0}, "on_each_pair's_order": {"agree": 4, "disagree": 0, "too_close_to_tell": 2}}, "all methods": {"on_each_member's_sign": {"agree": 0, "disagree": 0, "too_close_to_tell": 4}, "on_each_pair's_order": {"agree": 0, "disagree": 2, "too_close_to_tell": 4}}, "HSE06-D3(BJ) against r²SCAN+rVV10": {"on_each_member's_sign": {"agree": 4, "disagree": 0}, "on_each_pair's_order": {"agree": 4, "disagree": 0, "too_close_to_tell": 2}, "mean_difference": -0.01, "mean_absolute_difference_as_percent_of_the_mean_size": 2.8, "mean_absolute_difference_in_changes_between_members_as_percent_of_their_mean_size": 12.0}, "rev-vdW-DF2 against r²SCAN+rVV10": {"on_each_member's_sign": {"agree": 4, "disagree": 0}, "on_each_pair's_order": {"agree": 4, "disagree": 0, "too_close_to_tell": 2}, "mean_difference": 0.0175, "mean_absolute_difference_as_percent_of_the_mean_size": 4.9, "mean_absolute_difference_in_changes_between_members_as_percent_of_their_mean_size": 6.0}, "RPBE against r²SCAN+rVV10": {"on_each_member's_sign": {"agree": 0, "disagree": 0, "too_close_to_tell": 4}, "on_each_pair's_order": {"agree": 0, "disagree": 2, "too_close_to_tell": 4}, "mean_difference": 0.37, "mean_absolute_difference_as_percent_of_the_mean_size": 102.8, "mean_absolute_difference_in_changes_between_members_as_percent_of_their_mean_size": 132.0}, "ωB97M-V on a cluster against r²SCAN+rVV10": {"on_each_member's_sign": {"agree": 4, "disagree": 0}, "on_each_pair's_order": {"agree": 4, "disagree": 0, "too_close_to_tell": 2}, "mean_difference": 0.0175, "mean_absolute_difference_as_percent_of_the_mean_size": 4.9, "mean_absolute_difference_in_changes_between_members_as_percent_of_their_mean_size": 14.0}}}, {"quantity": "the reaction energy, in eV", "methods_and_checks": ["Plane-wave PAW DFT on slabs in VASP 6.6.1, with no zero-point terms. A learned potential proposed the structures, r²SCAN+rVV10 converged them, and any other method is a single point on those. Where 17 saddles from the same search were set against experiments, mostly for small molecules on silicon and metals, r²SCAN+rVV10's energy from the gas was off by 0.38 eV on average (70% of their mean size), and too low in 16. Against seven measured activation energies of eliminations from silanes, halodisilanes and germanes in the gas, r²SCAN+rVV10 with zero-point terms was off by 0.18 eV on average (8%), and missed our mark on the changes between like reactions (0.28 eV off, or about 100% of their mean size). On those molecules ωB97M-V (7%) and CCSD(T) (5%) met our marks. The highest step of one atom's removal didn't predict the measured activation energies of eight whole etches of Si and SiO₂, and missed our mark. Three of those, all by halogens or their atoms, had a stage for which no path to a stable product was found, and the other five were off by 0.8 eV on average (about 80%). These checks, and any counts of repeated searches, are from calculations in our DFT code, another code. The quickest 26 of 28 steps that were searched afresh in both codes had the same sort of outcome, though in one a search found only a part of the path. Their r²SCAN+rVV10 barriers and other energies differed by a mean 0.018 eV (under 2%), and by at most 0.05 eV but for two reaction energies (0.13 and 0.28 eV), whose searches probably found different products. The other 2 weren't compared. RPBE has no dispersion term, so can put a state that dispersion binds, as it does a large adsorbed molecule, far too high. The methods' agreement is therefore also counted without it. A value “on a cluster” is a hybrid's on the slab, corrected to the named method on a cluster that is cut from it, and so isn't independent of that hybrid's."], "members": [{"member": "0, (*Ge)₂(*GeH)GeF, bond to *Ge (a back bond)", "r²SCAN+rVV10": -0.17, "HSE06-D3(BJ)": -0.07, "rev-vdW-DF2": -0.11, "RPBE": 0.36, "ωB97M-V on a cluster": -0.1}, {"member": "0, (*Ge)₂(*GeH)GeF, bond to *GeH (a dimer bond)", "r²SCAN+rVV10": -0.81, "HSE06-D3(BJ)": -0.76, "rev-vdW-DF2": -0.71, "RPBE": -0.18, "ωB97M-V on a cluster": -0.81}, {"member": "1, (*Ge)₂GeF₂, bond to *Ge (a back bond)", "r²SCAN+rVV10": -0.24, "HSE06-D3(BJ)": -0.14, "rev-vdW-DF2": -0.14, "RPBE": 0.3, "ωB97M-V on a cluster": -0.21}, {"member": "2, (*Ge)GeF₃, bond to *Ge (a back bond)", "note": "Its own record lists a doubt. Earlier steps left its group in a pit, and the value includes the relief of any strain there. It's to the lowest product found.", "r²SCAN+rVV10": 0.32, "HSE06-D3(BJ)": 0.33, "rev-vdW-DF2": 0.4, "RPBE": -0.19}], "agreement": {"margin": 0.03, "all methods but RPBE and ωB97M-V on a cluster": {"on_each_member's_sign": {"agree": 4, "disagree": 0}, "on_each_pair's_order": {"agree": 5, "disagree": 0, "too_close_to_tell": 1}}, "all methods": {"on_each_member's_sign": {"agree": 1, "disagree": 3}, "on_each_pair's_order": {"agree": 2, "disagree": 2, "too_close_to_tell": 2}}, "HSE06-D3(BJ) against r²SCAN+rVV10": {"on_each_member's_sign": {"agree": 4, "disagree": 0}, "on_each_pair's_order": {"agree": 6, "disagree": 0}, "mean_difference": 0.065, "mean_absolute_difference_as_percent_of_the_mean_size": 16.9, "mean_absolute_difference_in_changes_between_members_as_percent_of_their_mean_size": 9.2}, "rev-vdW-DF2 against r²SCAN+rVV10": {"on_each_member's_sign": {"agree": 4, "disagree": 0}, "on_each_pair's_order": {"agree": 5, "disagree": 0, "too_close_to_tell": 1}, "mean_difference": 0.085, "mean_absolute_difference_as_percent_of_the_mean_size": 22.1, "mean_absolute_difference_in_changes_between_members_as_percent_of_their_mean_size": 4.0}, "RPBE against r²SCAN+rVV10": {"on_each_member's_sign": {"agree": 1, "disagree": 3}, "on_each_pair's_order": {"agree": 3, "disagree": 2, "too_close_to_tell": 1}, "mean_difference": 0.298, "mean_absolute_difference_as_percent_of_the_mean_size": 143.5, "mean_absolute_difference_in_changes_between_members_as_percent_of_their_mean_size": 99.1}, "ωB97M-V on a cluster against r²SCAN+rVV10": {"on_each_member's_sign": {"agree": 3, "disagree": 0}, "on_each_pair's_order": {"agree": 3, "disagree": 0}, "mean_difference": 0.0333, "mean_absolute_difference_as_percent_of_the_mean_size": 8.2, "mean_absolute_difference_in_changes_between_members_as_percent_of_their_mean_size": 10.9}}}]}